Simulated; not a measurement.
{"formula": "V4W2C3As3", "space_group": "C2/c", "property": "electric field gradients and quadrupole couplings", "method": {"name": "r²SCAN", "program": "dft", "known_error": "In our tests on 74 crystals, 83 quadrupole couplings of various elements lay typically 10% from the measured ones, and within 25% four times in five, though small ones can be far off."}, "notes": ["The gradients are for atoms at rest. Vzz is the tensor's principal value of largest size. A coupling is the size of eQVzz/h, for the isotope's tabulated quadrupole moment Q (Stone, IAEA, INDC(NDS)-0833, 2021). A site's number counts its element's sites in the structure's order.", "Spin–orbit coupling is left out, which can move the gradients at and beside W. In our tests it moved some heavy elements' by next to nothing, and Bi's in Bi₂Se₃ by over half.", "We haven't compared a gradient at W with measurement, so the known error doesn't cover it."], "values": {"sites": {"V1": {"Vzz_1e21_V_per_m2": 0.93, "asymmetry": 0.18, "isotope": "51V", "quadrupole_coupling_size_MHz": 1.16, "highest_NQR_line_MHz": 0.249}, "V2": {"Vzz_1e21_V_per_m2": 0.94, "asymmetry": 0.09, "isotope": "51V", "quadrupole_coupling_size_MHz": 1.18, "highest_NQR_line_MHz": 0.253}, "W": {"Vzz_1e21_V_per_m2": 5.54, "asymmetry": 0.16}, "C1": {"Vzz_1e21_V_per_m2": -0.65, "asymmetry": 0.66}, "C2": {"Vzz_1e21_V_per_m2": 0.41, "asymmetry": 0.34}, "As1": {"Vzz_1e21_V_per_m2": -7.78, "asymmetry": 0.18, "Vzz_axis": "at 44° to its shortest bond (to V)", "isotope": "75As", "quadrupole_coupling_size_MHz": 58.5, "highest_NQR_line_MHz": 29.4}, "As2": {"Vzz_1e21_V_per_m2": -7.85, "asymmetry": 0.19, "Vzz_axis": "at 44° to its shortest bond (to V)", "isotope": "75As", "quadrupole_coupling_size_MHz": 59.0, "highest_NQR_line_MHz": 29.7}}}, "structure": {"cell": {"a": 9.468, "b": 5.468, "c": 11.88, "beta": 105.43}, "sites": [["V", "8f", 0.1135, 0.0813, 0.0909], ["V", "8f", 0.2188, 0.0849, 0.409], ["W", "8f", 0.0541, 0.4158, 0.909], ["C", "4c", 0.25, 0.25, 0], ["C", "8f", 0.0857, 0.243, 0.5], ["As", "4e", 0, 0.9278, 0.25], ["As", "8f", 0.1723, 0.4113, 0.2506]], "relaxed_in": "r²SCAN", "starting_structure": "a calculated one from the Open Quantum Materials Database"}, "ground_state": {"method": "r²SCAN", "program": "dft", "energy_above_hull_meV_per_atom": 103, "magnetic_order": "none"}, "notes_on_the_results": {"notes": ["By Löwdin's projections, As1's p orbital along the axis of Vzz holds 1.32 electrons, and the two across it 1.19 each on average; As2's p orbital along the axis of Vzz holds 1.33 electrons, and the two across it 1.19 each on average. These counts move charge from anions to cations, so they compare only between sites with like neighbours, and to about 0.03 electron. In our tests an imbalance of under 0.2 electron followed the gradient poorly.", "At V1, V2, W, C1 and C2, a coarser mesh of k-points may change the gradient by up to a quarter, or by 0.04 × 10²¹ V/m² where it is small."]}, "run_times": {"this_property": ["r²SCAN single point with electric field gradients, 2 runs (24 atoms): 18 s (288 k-points) and 81 s (640 k-points) on 16 vCPUs.", "r²SCAN single point (24 atoms, 288 k-points): 63 s on 16 vCPUs (Intel Xeon).", "Together these used 43 vCPU-minutes."]}}